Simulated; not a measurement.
{"property": "migration barrier of a dopant or an impurity", "host": "YOF", "host_structure": "rhombohedral", "guest": "C", "defect": "interstitial C", "charge": -2, "unpaired_electrons": 0, "choice_of_charge": "A rough first look in r²SCAN tried the charges +4, +2, 0 and −2. This one was taken as the lowest of those over part of the gap. It needn't be the stable one at a given Fermi level.", "definition": "The highest point of the lowest path that was found on which the guest can travel without end in at least one direction, counted from the defect's lowest form (a form is a relaxed local minimum), at a fixed charge and spin. As for diffusion in equilibrium, the path needn't pass through that form, though a guest that starts there has to get out of it first. The guest may take a host atom's site while that atom stays beside it (within 3.3 Å for the lowest form, unless the path has a lower one, and about 4.7 Å on the way, or 0.3 Å more in the larger cell). It leaves out the energy to form the defect, and any trapping at others.", "method": "Plane-wave PAW DFT in our DFT code, on the host's r²SCAN lattice, with the supercell fixed and all atoms free. Forms were relaxed from many starts and joined by climbing-image elastic bands, in r²SCAN at 420 eV, in 96 sites with one mean-value k-point. The search then went on from its low forms and hops in 288 sites with the Γ point. In all it took 199 relaxations and 194 bands in r²SCAN. r²SCAN's barrier is from single points on the deciding structures, at 520 eV with one mean-value k-point. HSE06's adds to each of those the change from r²SCAN to HSE06 in the 96-site cell, where both relaxed the forms and the bands. HSE06 had no search of its own. The barrier has no spin polarisation. Single points at 420 eV, with the searches' k-points, then tested the lowest form and the highest saddle against r²SCAN's triplet and, if that lay under 2.5 eV above, against a start with opposite spins. Warnings about magnetism can come from those. A charged cell has a uniform background, and no correction, which would nearly cancel in a barrier. There is no zero-point, thermal, spin–orbit or added dispersion term.", "known_errors": "Against measured barriers of interstitials, r²SCAN missed 13 in covalent semiconductors, mostly silicon, by 0.11 eV on average (at worst 0.75 too low); 5 of H, Li and He in TiO₂, SnO₂ and In₂O₃ by 0.42 eV on average (at worst 1.15 too low); and 10 loosely measured ones, most in nitrides, by 0.43 eV on average (at worst 1.15 too low). HSE06 did about as well. None was of a halogen or in HfO₂, ZrO₂ or Al₂O₃, and a measured barrier can include trapping or be along a harder direction. The search can miss a lower form or path. A second one, with other random starts and twice the effort, moved 3 of 97 barriers by over 0.1 eV. VASP, on the same structures, came within 0.02 eV of 18 r²SCAN barriers of closed-shell defects in hosts with a gap, on average, and 0.11 at worst.", "doubts": ["Some of these results are doubtful; see the notes after them."], "migration_barrier_eV": {"r2SCAN": 2.53, "HSE06": 2.5}, "r2SCAN_barrier_is_for_travel": "within the (0 0 1) plane", "directions": {"about": "These are r²SCAN's as relaxed, and those by extent count from form A. Directions and planes are in the conventional cell, and stand for their equivalents, which together may span more dimensions than one path does. All but the lowest had a lighter search, and so are upper bounds.", "r2SCAN_barriers_by_extent_of_travel_eV": {"within the (0 0 1) plane": 2.53, "in all three dimensions": 3.02}}, "path": {"about": "Structures and energies here are r²SCAN's as relaxed, before the final single points, and energies count from form A. A letter stands for all of a form's copies by symmetry, and a hop may be taken either way. Up to five of the lowest forms are listed, with those on the path. Other atoms than those named may lie well off their sites.", "forms": {"A": {"r2SCAN_energy_eV": 0.0, "is": "C on a site of O, with a displaced O atom 1.5 Å from it. Nearest to the guest are 1 O at 1.47 Å."}, "B": {"r2SCAN_energy_eV": 0.02, "is": "C on a site of O, with a displaced O atom 1.4 Å from it. Nearest to the guest are 1 O at 1.43 Å."}, "C": {"r2SCAN_energy_eV": 1.02, "is": "C on a site of F, with a displaced O atom 1.5 Å from it, and a host atom on another element's site. Nearest to the guest are 1 O at 1.48 Å."}, "D": {"r2SCAN_energy_eV": 1.57, "is": "C on a site of F, with a displaced F atom 1.6 Å from it. Nearest to the guest are 1 F at 1.61 Å."}, "E": {"r2SCAN_energy_eV": 1.88, "is": "C between the sites. Nearest to the guest are 1 O at 1.68 Å."}}, "hops": [{"hop": 1, "between": ["E", "A"], "largest_moves": "C by 1.9 Å and O by 1.6 Å", "r2SCAN_energies_along_it_eV": [1.88, 1.98, 2.2, 2.53, 2.28, 1.23, 0.55, 0.18, 0.0], "is_the_highest": true}, {"hop": 2, "between": ["E", "E"], "largest_moves": "C by 0.7 Å", "r2SCAN_energies_along_it_eV": [1.88, 2.08, 2.42, 2.07, 1.88]}], "a_sequence_of_hops_that_repeats": [1, 2, 1], "at_the_highest_saddle": "Nearest to the guest are 1 O at 1.56 Å."}, "other_spins_with_energies_over_this_lowest_form": [{"unpaired_electrons": 2, "lowest_form_eV": {"r2SCAN": 1.31, "HSE06": 1.51}, "top_of_its_path_eV": {"r2SCAN": 2.47, "HSE06": 2.74}}], "r2SCAN_as_relaxed_by_sites_in_the_supercell_eV": {"96": 2.44, "288": 2.53, "96, for the larger cell's form and saddle": 2.44}, "structures": {"about": "The cells are the host's r²SCAN ones. The atoms are those within 4.5 Å of the guest, in Å from it, as r²SCAN relaxed them. The saddle needn't lie beside the lowest form.", "space_group": "R-3m (166)", "conventional_cell_ang": [[3.796, 0.0, 0.0], [-1.898, 3.288, 0.0], [0.0, 0.0, 18.905]], "supercell_ang": [[15.185, 0.0, 0.0], [7.593, 13.151, 0.0], [0.0, 0.0, 18.905]], "lowest_form": ["C 0.00 0.00 0.00", "O -1.19 -0.69 0.51", "Y 1.85 1.07 -0.50", "Y 0.01 0.01 2.28", "Y 0.05 -2.22 -0.53", "Y -1.90 1.16 -0.53", "F 0.03 2.36 -1.68", "F 2.06 -1.16 -1.68", "F -2.01 -1.15 -1.79", "O 2.01 1.16 1.82", "O -1.97 1.28 1.86", "O 0.13 -2.35 1.86", "F 0.05 -2.19 -2.99", "F -1.87 1.14 -2.99", "F 1.93 1.11 -2.97", "O 3.85 0.01 0.03", "O 1.93 3.33 0.03", "O -1.88 -3.36 0.00", "O -3.85 0.05 0.00", "O 2.00 -3.31 0.02", "O -1.87 3.39 0.02", "F -1.86 -1.07 3.38", "F 1.97 -1.08 3.38", "F 0.05 2.25 3.38", "Y -3.69 -2.13 -0.53", "Y -1.82 -3.25 2.26", "Y -3.72 0.05 2.26", "Y 3.84 -2.17 -0.53", "Y 0.04 4.41 -0.53", "Y 3.83 0.03 2.29", "Y 1.93 3.30 2.29", "Y -1.86 3.36 2.31", "Y 1.98 -3.29 2.31"], "highest_saddle": ["C 0.00 0.00 0.00", "O 0.57 -1.45 -0.05", "Y -2.11 -0.06 -0.56", "Y 2.11 0.02 -0.65", "Y 0.08 -1.07 2.07", "O -2.10 -0.14 1.78", "F 1.03 1.55 -2.11", "O 2.18 -0.10 1.81", "O -1.89 2.11 -0.10", "Y 0.15 2.98 -0.58", "O 2.16 2.20 0.07", "F -1.78 -2.25 -1.56", "F 0.06 0.97 3.29", "F -1.78 -0.02 -2.97", "Y -1.82 2.02 2.19", "Y 0.13 -3.48 -0.61", "O 0.07 3.13 1.68", "Y 2.01 2.04 2.24", "F 2.08 -2.55 -1.80", "F 2.14 -0.29 -3.09", "O 0.05 -3.46 1.66", "O -3.91 -1.33 -0.02", "O 3.98 -1.27 -0.06", "Y 0.11 0.99 -4.07", "F -3.86 1.02 -1.71", "F -1.85 -2.35 3.30", "F 3.99 1.04 -1.70"]}, "notes_on_the_results": {"doubts": ["At the highest saddle the closed shell isn't the lowest electronic state. With opposite spins free to part, and no net moment, a single point is lower in HSE06, at its own highest saddle in the smaller cell, by 0.25 eV. The barrier as calculated is the closed shell's, and so may be too high, though another hop, which wasn't tested, could limit its fall."]}, "warnings_in_any_run_including_those_set_aside": {"cutoff_below_recommended": "The cutoff of 420 eV is below the recommended 500 eV.", "changed_orbitals": "An atom's p, d or f electrons moved to other orbitals or atoms between two SCF runs.", "neb_electronic_states": "The barrier may be based on energies from two different electronic states.", "neb_end_point": "The first end point is at least 1.549 eV higher than another geometry on the same side of the energy maximum, so the barrier from this end point is underestimated.", "changed_spin": "The magnetic moment of an atom or the cell changed by 0.1 Bohr magnetons between two SCF runs.", "lost_moment": "An atom or the cell lost its initial magnetic moment."}, "run_times": ["a first look at one charge, with several r²SCAN relaxations side by side, in our DFT code (97 atoms): 509 s on 16 vCPUs (AMD EPYC).", "a stretch of the search, which is many r²SCAN relaxations and elastic bands, in our DFT code, 10 runs (97 to 289 atoms): 2,868 to 7,093 s each on 16 vCPUs (AMD EPYC).", "r²SCAN single point, in our DFT code, 6 runs (97 atoms): 15 to 39 s each on 16 vCPUs (AMD EPYC).", "r²SCAN single point, at the higher cutoff and on the finer mesh, in our DFT code, 9 runs (289 atoms): 110 to 284 s each on 16 vCPUs (AMD EPYC).", "relaxations in r²SCAN and then in HSE06, in our DFT code, 3 runs (97 atoms): 108 to 337 s each on 16 vCPUs (AMD EPYC).", "elastic bands in r²SCAN and then in HSE06, with their ends' relaxations, in our DFT code, 6 runs (97 atoms): 465 to 1,621 s each on 16 vCPUs (AMD EPYC).", "HSE06 single point, in our DFT code, 2 runs (97 atoms): 91 to 188 s each on 16 vCPUs (AMD EPYC).", "r²SCAN single points that test a closed shell against spin-polarised states, in our DFT code (289 atoms): 509 s on 16 vCPUs (AMD EPYC).", "r²SCAN and HSE06 single points that test a closed shell against spin-polarised states, in our DFT code, 2 runs (97 atoms): 303 to 389 s each on 16 vCPUs (AMD EPYC).", "a stretch of the search, which is many r²SCAN relaxations and elastic bands, in our DFT code, 3 runs (289 atoms): 4,384 to 8,016 s each on 32 vCPUs (AMD EPYC).", "elastic bands in r²SCAN and then in HSE06, with their ends' relaxations, in our DFT code (97 atoms): 1,611 s on 32 vCPUs (AMD EPYC)."]}